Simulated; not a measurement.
{"defect": "a dangling bond on O, backed by one Si", "passivant": "H", "place": "5.5 Å into the amorphous SiO₂ from interface 1, strained Si₀.₅Ge₀.₅(001) under SiO₂", "stack": "SiO₂ on strained Si₀.₅Ge₀.₅(001)", "series": ["one dangling bond's passivants (at H115, a dangling bond on O, backed by one Si) in a stack of SiO₂ on strained Si₀.₅Ge₀.₅(001), by the passivant", "H on the dangling bonds in a stack of SiO₂ on strained Si₀.₅Ge₀.₅(001)", "H, at the dangling bond that H115 leaves in a stack of SiO₂ on Si(001) (model 3), and in stacks of the same bonding, by the channel's share of Ge"], "model": "The clean cell has 208 atoms and is 10.9 × 10.9 Å in the plane. It repeats 18 Å of Si₀.₅Ge₀.₅ and 12 Å of amorphous SiO₂, with no vacuum. In the plane the Si₀.₅Ge₀.₅ has r²SCAN's lattice constant of Si (a = 5.444 Å). The alloy is ordered, but its atoms that bond to the film's anions are all Si, and so are those that bear H. Its band edges are those of a 16-atom cell, which in r²SCAN lay within 0.06 eV (about 10% of the gap) of the mean of six random 64-atom ones. The film is one small, fully bonded network of about 2.2 g/cm³, which stands in for the glass. The channel's atoms with one, two and three bonds to O number 2, 5 and 2 at interface 1, and 2, 5 and 0 at interface 2. The cell has the bonds of a model of SiO₂ on Si(001). That is one of 48 networks that were annealed by switching bonds under a model of springs, with six H atoms on chosen sorts of site. The learned potential PET-MAD relaxed the lowest, and r²SCAN chose among eight for a low energy, a clean gap, a small field in the channel and a usual density. The cell was aged until 47 anneals and pushes with PET-MAD proposed nothing that r²SCAN put 0.01 eV lower. r²SCAN then relaxed its atoms and its period. A real interface has many local structures, and this is only one. The disorder of so small a cell leaves a built-in field of about 0.5 V/nm in the film, in HSE06, which shifts its levels with depth.", "method": "Plane-wave PAW DFT in our DFT code, with waves that fade out about a cutoff of 510 eV and end at 561, the one k-point (¼, ¼, ¼) and 0.01 eV of Gaussian smearing. The meta-GGA r²SCAN and the screened hybrid HSE06 each relaxed all the atoms, at a fixed lattice. The learned potential PET-MAD, which knows no charge, relaxed 11 starts of the bare defect and 13 with the passivant, and proposed their forms. Rough neutral single points, and then the relaxed states' orbitals, suggested which charges could be stable with the Fermi level between about -1.6 and 2.5 eV on HSE06's scale below. No charge past ±4 was tried, nor past ±2 in a cell that differs from the clean one only by an O atom or an added H. r²SCAN relaxed the likeliest forms, and any that were built by rule, with the charge +1, 0 or −1 when bare and 0 with the passivant. In each charge that the passivated one held, it also relaxed any new form among the lowest two that another learned potential found from those forms and 32 or more distortions. For the bare neutral, HSE06 also had three starts with the O pushed 0.45 Å aside. HSE06 relaxed the lowest of them, and further starts. Each charge's lowest state was then solved again with a free spin and a search for lower electronic states. A charge counts only if it stays at the defect, and its periodic images are removed by this study's own solution of Komsa and Pasquarello's model for layered dielectrics. The single points are only of the charges that HSE06 holds. So small a cell can't show a shallow level. A layer's band edges are calculated apart, in the same functional on a k-mesh, and lined up by the potential at its inner atoms. They are the bulk material's, and lack a thin layer's confinement, though a monolayer's are those of the lone sheet. A crystal's have r²SCAN's shift from spin–orbit coupling, which nothing else has, and a glass's lie in the tails of its bands. No energy has vibrations or temperature.", "known_errors": "Against 10 measured activation energies of H₂'s reaction with dangling bonds and of the H's loss, with zero-point terms, HSE06 was 0.35 eV off on average (16% of their size). That missed our marks, but beat predicting no change between like cases. The others' mean misses were: HISS 0.36 eV (17%), r²SCAN 0.39 eV (18%). At the Si and Ge of a channel, its barriers counted from H₂ in the gas were on average 0.33 eV too low (21%), and its energies to free an H atom 0.48 eV too high (18%). Some of the measured barriers count from H₂ dissolved in the oxide, which could move that first error by 0.1 eV (6%) either way. Those are all in Si, SiGe, SiC or SiO₂, and no other material's, passivant's or step's energy was checked. r²SCAN's anharmonic X–H stretches were on average 2.6% from 12 measured ones, some of them on free surfaces. That failed our check, as it did no better between like cases than predicting no change. Against 10 measured levels of dangling bonds at Si and SiC under SiO₂, HSE06 was 0.58 eV off on average (28% of the gap). That failed our check, as it did no better between like cases than predicting no change. On Si its +1/0 levels were on average 0.31 eV too low (28%), and its 0/−1 levels 0.13 eV too high (12%). On SiC those of a C adatom over a second-layer C, which may not be the measured centre, were 2.01 eV too high (62%). Against 46 measured levels of main-group defects in bulk crystals, placed in the middle of such stacks' channels, HSE06 gave a value for 43, and was 0.13 eV off on average (7% of the gap). That missed our marks, but beat predicting no change between like cases. Against 24 measured levels of transition metals placed likewise, HSE06 was 0.18 eV off on average (13% of the gap). That passed our check. Against 9 measured levels in insulators, which are less surely assigned, HSE06 gave a value for 7, and was 0.54 eV off on average (8% of the insulator's calculated gap), mostly too low. That missed our marks, but beat predicting no change between like cases. Against 36 measured valence offsets at insulators, HSE06 was 0.73 eV off on average (36% of their size), mostly too low. That missed our marks, but beat predicting no change between like cases. HSE06's isotropic hyperfine couplings were a median of 22% from 9 measured ones. That missed our marks, but beat predicting no change between like cases. This stack's HSE06 barrier for electrons from Si₀.₅Ge₀.₅ into amorphous SiO₂, as a mean over its interfaces, is 0.70 eV (23%) under one laboratory's measurement. A 4×4 k-mesh moved r²SCAN's formation energies of seven defects by up to 0.03 eV (about 1%) in a stack on Si that is 12 Å wide, and a Si vacancy's by 0.18 eV (about 5%) in one of 11 Å. The search for forms had one round unless the method says two, and it can miss a lower one, above all in a glass. After one round, a harder search put some charge over 0.1 eV lower in r²SCAN in 18 of 70 random defects, by 0.55 eV on average (19% of those formation energies) and up to 1.3. After two, a third round did so in 8 of 50 others, by 0.47 eV on average (23% of those formation energies) and up to 1.0. A state with fewer than two unpaired electrons had our DFT code's light search for lower electronic states, and its standard one lowered none of 180 such states. In 139 defects, VASP's r²SCAN levels on the same structures differed by 0.02 eV on average (0.8% of the first layer's HSE06 gap). In 73 cases drawn at random, a wider search from another seed found a passivated form over 0.1 eV lower in r²SCAN for 21, by up to 3.44 eV (74% of its binding energy). In 69 cases, VASP's r²SCAN binding energy on the same structures differed by 0.03 eV on average (0.5%).", "notes": ["The passivated site is the clean stack's own, which was built round this H.", "In each charge the search preferred forms in which the passivant stays as a cap on that atom. One with other bonds can be lower.", "The lone interstitial: In HSE06's charge +1 it brings the new bond O180–H209. In HSE06's charge −1 it brings the new bond Si136–H209.", "Bare: None of the other charges that were tried gave HSE06 a deep level in that range. This cell can't show a shallow level.", "Bare: The defect may have further levels in its own layer's wider gap, since a charge whose orbital lies in the bands of Si₀.₅Ge₀.₅ can't be kept on it here.", "With the passivant: No other charge was run, as no form had an orbital at the defect that could take one in that range. This cell can't show a shallow level.", "With the passivant: The defect may have further levels in its own layer's wider gap, since a charge whose orbital lies in the bands of Si₀.₅Ge₀.₅ can't be kept on it here."], "conventions": "Edges, levels and orbitals count from each functional's own valence edge of Si₀.₅Ge₀.₅, where that layer comes nearest to the bare defect, though a lone interstitial inside that layer counts from the edge at its own place. A built-in field makes that edge vary with depth, which moves any energy that changes the charge. A binding energy is what it takes to remove the passivant, and a reaction energy is negative where passivation gives energy off. An energy at an edge or at mid-gap has the Fermi level there in Si₀.₅Ge₀.₅, and each defect in its lowest held charge. Atoms keep their numbers in the clean stack, added ones follow those, and z runs across the layers. Each near atom is at its periodic image nearest the defect, so a bond may cross the cell's edge. An IAO charge is an atom's charge in our DFT code's intrinsic atomic orbitals.", "band_edges_eV": {"HSE06": {"Si₀.₅Ge₀.₅": {"valence": 0.0, "conduction": 0.74}, "amorphous SiO₂": {"valence": -4.32, "conduction": 3.15}}, "HISS": {"Si₀.₅Ge₀.₅": {"valence": 0.0, "conduction": 0.98}, "amorphous SiO₂": {"valence": -4.86, "conduction": 3.68}}, "TASK": {"Si₀.₅Ge₀.₅": {"valence": 0.0, "conduction": 0.72}, "amorphous SiO₂": {"valence": -4.12, "conduction": 4.38}}, "r²SCAN": {"Si₀.₅Ge₀.₅": {"valence": 0.0, "conduction": 0.42}, "amorphous SiO₂": {"valence": -3.7, "conduction": 2.67}}, "G₀W₀ from HSE06, in the bulk crystal, on HSE06's scale, with no like correction to the defect's levels": {"known_error": "G₀W₀'s edges aren't shown to be better than the hybrids'. It has no vertex terms or vibrations, its gap of Si is 1.41 eV, or 26% over the 1.12 measured at room temperature, and a start from r²SCAN made seven crystals' gaps 6 to 15% narrower.", "Si₀.₅Ge₀.₅": {"valence": -0.55, "conduction": 0.43}}}, "binding_energy_eV": {"against a free H atom": {"at the valence edge": {"HSE06": 4.76, "HISS": 5.04, "r²SCAN": 4.47}, "at mid-gap": {"HSE06": 4.39, "HISS": 4.55, "r²SCAN": 4.26}, "at the conduction edge": {"HSE06": 4.03, "HISS": 4.06, "r²SCAN": 4.05}}, "against interstitial H, as found at one place 5.4 Å into the amorphous SiO₂": {"at the valence edge, where HSE06 gives that the charge +1": {"HSE06": 3.82, "r²SCAN": 3.76}, "at mid-gap, where HSE06 gives that the charge +1": {"HSE06": 3.82, "r²SCAN": 3.62}, "at the conduction edge, where HSE06 gives that the charge −1": {"HSE06": 3.22, "r²SCAN": 3.2}}}, "reaction_energy_at_mid-gap_eV": {"exchanging atoms with H₂ molecules": {"HSE06": -2.13, "HISS": -2.29, "r²SCAN": -1.93}}, "effect on the gap of Si₀.₅Ge₀.₅": {"bare, it has the charge −1 across the gap, as a fixed charge or an ionised acceptor; with the passivant, it is neutral across the gap": ["HSE06", "HISS", "r²SCAN"]}, "lowest_held_charges_as_the_Fermi_level_rises_through_that_gap": {"bare": {"HSE06": ["−1"], "HISS": ["−1"], "TASK": ["−1"], "r²SCAN": ["−1"]}, "passivated": {"HSE06": ["0"], "HISS": ["0"], "r²SCAN": ["0"]}}, "charge_transition_levels_eV": {"bare": "No deep level was found.", "passivated": "No deep level was found."}, "agreement_of_the_functionals": {"spread_of_the_binding_energy_at_mid-gap": "0.29 eV, or 7% of HSE06's binding energy", "all_give_the_reaction_with_the_elements_one_sign": true, "all_give_one_effect_on_the_gap": true}, "bare_at_mid-gap_in_HSE06": [{"charge": "−1", "net_spin_moment_mu_B": 0, "atoms": [{"atom": "O114", "bonds_angstrom": {"Si124": 1.532}, "iao_charge": -1.06, "iao_charge_in_the_clean_stack": -0.86}], "largest_move_of_a_host_atom_angstrom": {"within 5 Å": 0.29, "beyond": 0.19}, "localised_orbitals": [{"eV": -2.23, "spin": "both", "filling": 1.0, "share_on_the_near_atoms": 0.87, "largest_shares": {"O114": 0.64}}, {"eV": -0.67, "spin": "both", "filling": 1.0, "share_on_the_near_atoms": 0.99, "largest_shares": {"O114": 0.84}}, {"eV": -0.64, "spin": "both", "filling": 1.0, "share_on_the_near_atoms": 0.99, "largest_shares": {"O114": 0.83}}], "included_correction_for_periodic_images_eV": 0.17}], "passivated_in_HSE06": [{"charge": "0", "net_spin_moment_mu_B": 0, "atoms": [{"atom": "O114", "bonds_angstrom": {"H115": 0.96, "Si124": 1.611}, "bond_angles_degrees": [120.7], "iao_charge": -0.86, "iao_charge_in_the_clean_stack": -0.86}, {"atom": "H115", "bonds_angstrom": {"O114": 0.96}, "iao_charge": 0.4, "iao_charge_in_the_clean_stack": 0.4}], "distances_across_the_defect_angstrom": {"O114–H115": 0.96}, "largest_move_of_a_host_atom_angstrom": {"within 5 Å": 0.01, "beyond": 0.01}, "included_correction_for_periodic_images_eV": 0.0, "near_atoms_angstrom": {"H115": [0.22, 0.21, 0.37], "O114": [-0.22, -0.21, -0.37], "Si124": [0.04, 0.32, -1.87], "O148": [0.99, 1.18, 1.87], "O166": [-0.15, 1.94, -2.03], "O168": [1.72, 2.22, -0.32], "O157": [1.51, -0.06, -2.43], "O162": [-0.97, -0.36, 2.72], "O177": [-1.08, -0.42, -2.76], "Si142": [0.3, 0.52, 3.18], "Si119": [2.17, 2.08, 1.22], "Si126": [0.58, 3.05, -1.11], "O158": [3.47, -0.51, -0.69], "O147": [-0.41, 3.67, -0.01], "Si127": [2.96, -0.69, -2.22], "O180": [3.58, 1.31, 1.22], "Si138": [-1.72, -1.78, -3.31], "O178": [1.4, -0.41, 3.89], "O192": [-1.05, -3.13, -2.71]}}], "hydrogen's_vibrations_in_r²SCAN": {"charge": "0", "stretches_with_only_that_bond's_atoms_moving_per_cm": [{"bond": "O114–H115", "length_angstrom": 0.963, "with_H": {"harmonic": 3754, "anharmonic_fundamental": 3551}, "with_D": {"harmonic": 2733, "anharmonic_fundamental": 2625}}], "harmonic_modes_of_its_H_with_all_other_atoms_held_per_cm": [446, 875, 3645], "their_zero_point_energy_eV": {"H": 0.308, "D": 0.218}}, "higher_forms_with_the_passivant": {"charge 0": {"r²SCAN": [{"eV_higher": 0.07, "net_spin_moment_mu_B": 0}]}}, "run_times": ["r²SCAN relaxation in our DFT code, 33 runs (207 to 209 atoms): 57 to 591 s each on 16 vCPUs (AMD EPYC, AMD EPYC 9755, Intel Xeon, Intel Xeon 6975P-C).", "search of the defect's forms with the learned potential PET-MAD, 4 runs (207 to 209 atoms): 147 to 589 s each on 16 vCPUs (AMD EPYC).", "r²SCAN single point with a search for lower states in our DFT code, 6 runs (207 to 209 atoms): 110 to 579 s each on 16 vCPUs (AMD EPYC, AMD EPYC 9755, Intel Xeon, Intel Xeon 6975P-C, Intel Xeon Platinum 8259CL).", "r²SCAN rough single points on the proposed forms in our DFT code, 10 runs (207 to 209 atoms): 82 to 610 s each on 16 vCPUs (AMD EPYC, Intel Xeon, Intel Xeon 6975P-C).", "HSE06 relaxation in our DFT code, 6 runs (208 to 209 atoms): 261 to 2,165 s each on 16 vCPUs (AMD EPYC, AMD EPYC 9755, Intel Xeon).", "HSE06 single point with a search for lower states in our DFT code, 2 runs (207 to 208 atoms): 31 to 32 s each on one H200.", "HSE06 relaxation in our DFT code, 3 runs (207 atoms): 17 to 147 s each on one H200.", "HSE06 relaxation in our DFT code, 3 runs (207 atoms): 127 to 151 s each on one H100.", "HISS single point with a search for lower states in our DFT code (207 atoms): 51 s on one H200.", "HISS single point with a search for lower states in our DFT code (208 atoms): 64 s on one H100.", "TASK single point with a search for lower states in our DFT code, 2 runs (207 to 208 atoms): 99 to 195 s each on 16 vCPUs (AMD EPYC, Intel Xeon).", "relaxations with a learned potential, and not DFT, 7 runs (208 to 209 atoms): 6 to 10 s each on one shared H100.", "HSE06 single point with a search for lower states in our DFT code, 4 runs (208 to 209 atoms): 479 to 743 s each on 32 vCPUs (AMD EPYC).", "HISS single point with a search for lower states in our DFT code (208 atoms): 1,411 s on 32 vCPUs (Intel Xeon).", "r²SCAN displacements of hydrogen in our DFT code (208 atoms): 554 s on 16 vCPUs (Intel Xeon 6975P-C)."]}